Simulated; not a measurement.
{"formula": "Mn3FeN", "space_group": "Cmmm", "property": "altermagnetism and spin splitting", "method": {"name": "r²SCAN", "program": "dft", "known_error": "Its classing of a given order agreed with a second analysis for all 137 antiferromagnets in our tests, so it is as sure as the calculated order and structure."}, "notes": ["The remaining notes are on the crystal's structure and ground state.", "A non-collinear magnetic order, of which none was calculated, may be lower.", "r²SCAN can give a metal moments that are too large, or that the real one lacks, and can choose the wrong order.", "r²SCAN's large moments on Mn made several metals' volumes over 5% too large in our tests.", "r²SCAN puts the magnetic metals Cr, Fe and Co too low in energy beside many of their compounds, so this crystal's energy above the hull may be too high."], "caution": "The crystal's structure or ground state is in some doubt; see the notes after the results.", "values": {"is_altermagnet": false, "largest_spin_moment_within_a_sphere_μB": 3.27}, "structure": {"cell": {"a": 5.632, "b": 11.141, "c": 3.851}, "sites": [["Mn", "4e", 0.25, 0.25, 0], ["Mn", "4g", 0.2383, 0, 0], ["Mn", "4j", 0, 0.3684, 0.5], ["Fe", "4j", 0, 0.1181, 0.5], ["N", "4i", 0, 0.3711, 0]], "relaxed_in": "r²SCAN", "starting_structure": "a calculated one from the Alexandria database"}, "ground_state": {"method": "r²SCAN", "program": "dft", "energy_above_hull_meV_per_atom": 83, "magnetic_order": "antiferromagnetic"}, "notes_on_the_results": {"notes": ["In the calculated order, spins are parallel out to 2.63 Å, and opposed in half of the Fe–Mn2 pairs at 2.69 Å and in half of the Mn1–Mn3 pairs at 2.73 Å. An element's sites are numbered as they come in the structure. The real crystal's pattern can be another.", "It isn't an altermagnet, since a translation takes one spin's atoms to the other's, which makes the two spins' bands the same at every k-point. None of the orders that were searched is one.", "The remaining notes are on the crystal's structure and ground state.", "In its magnetic order, a distortion shifts atoms by up to 0.06 Å, which is averaged out in the structure that is given."]}}